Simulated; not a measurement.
{"formula": "Ca5Si2O8(CO3)", "space_group": "P2_1/c", "property": "surface energy and band edges", "of": {"face": "(1 0 0)", "terminations": ["half a plane of Ca, with O at 0.78 Å, O at 0.87 Å, C at 1.48 Å, 2 O at 2.20 Å, O at 2.74 Å, Ca at 2.98 Å, Si at 3.08 Å, Ca at 3.91 Å, 2 O at 4.08 Å, 2 O at 4.97 Å, Ca at 5.14 Å, Si at 5.97 Å, Ca at 6.06 Å, O at 6.31 Å, 2 O at 6.85 Å, C at 7.57 Å, O at 8.18 Å, O at 8.27 Å, 2 Ca at 9.08 Å and O at 9.92 Å beneath it as cut", "half a plane of Ca, with O at 0.80 Å, O at 1.00 Å, O at 1.21 Å, Ca at 1.33 Å, SiO at 1.54 Å, SiO at 3.15 Å, Ca at 3.37 Å, O at 3.49 Å, O at 3.69 Å, O at 3.89 Å, 2 Ca at 4.73 Å and O at 5.53 Å beneath it as cut"]}, "method": {"name": "r²SCAN on a slab, with HSE06 for the band edges that are marked so", "program": "dft", "known_error": "In our tests on ten faces, ionisation energies were on average 0.4 eV off in HSE06 and 0.8 in r²SCAN, and up to 1.1 and 1.7 too low (MgO), and seven faces' affinities 0.3 and 0.4 eV off on average, and up to 0.9 and 1.2; the surface energy is untested."}, "notes": ["The cut leaves half of one plane on each side, and a face that ends in a whole plane can have very different values.", "The cut breaks 25.7 Ca–O (2.29 to 2.56 Å) bonds per nm², for the two new faces together.", "The slab's two sides differ, so its energy and stress are their means, and any pair of numbers is in the order of the terminations.", "The slab is bare and stoichiometric. A learned potential (PET-OMat) chose its cut and starting positions, from which r²SCAN relaxed it, with its middle held. A reconstruction may have been missed.", "The remaining notes are on the crystal's structure and ground state.", "The gap in r²SCAN is typically 20 to 30% too narrow, by our tests."], "structure": {"cell": {"a": 14.145, "b": 6.687, "c": 10.456, "beta": 101.35}, "sites": [["Ca", "4e", 0.0445, 0.0608, 0.2602], ["Ca", "4e", 0.111, 0.7418, 0.0323], ["Ca", "4e", 0.3262, 0.0082, 0.1333], ["Ca", "4e", 0.3308, 0.0086, 0.5458], ["Ca", "4e", 0.4264, 0.6599, 0.3595], ["Si", "4e", 0.1044, 0.2497, 0.0266], ["Si", "4e", 0.4434, 0.223, 0.3666], ["C", "4e", 0.2196, 0.6994, 0.3114], ["O", "4e", 0.0305, 0.1617, 0.8991], ["O", "4e", 0.0337, 0.1523, 0.6162], ["O", "4e", 0.1288, 0.7181, 0.2924], ["O", "4e", 0.1653, 0.0686, 0.1095], ["O", "4e", 0.17, 0.0766, 0.4769], ["O", "4e", 0.2638, 0.6974, 0.2141], ["O", "4e", 0.2703, 0.688, 0.4289], ["O", "4e", 0.3887, 0.1667, 0.7349], ["O", "4e", 0.4031, 0.505, 0.8607], ["O", "4e", 0.418, 0.1641, 0.9948], ["O", "4e", 0.4406, 0.7415, 0.1265]], "relaxed_in": "r²SCAN", "starting_structure": "a measured one from the Crystallography Open Database", "slab": {"atoms": 152, "thickness_A": 27.7, "surface_cell": {"a": 6.69, "b": 10.46, "gamma": 90.0}}}, "values": {"mean_surface_energy_J_per_m2": 1.06, "ionisation_energy_eV": [4.23, 4.51], "electron_affinity_eV": [-1.09, -0.82], "ionisation_energy_hse06_eV": [4.95, 5.26], "electron_affinity_hse06_eV": [-1.44, -1.13], "mean_tensile_surface_stress_averaged_over_directions_N_per_m": -0.1, "outer_atoms_move_out_from_slab_middle_A": [{"Ca": -0.39}, {"Ca": -0.27}]}, "ground_state": {"method": "r²SCAN", "program": "dft", "energy_above_hull_meV_per_atom": 0, "magnetic_order": "none"}, "notes_on_the_results": {"notes": ["The slab's lowest empty level lies 1.6 eV below the crystal's conduction band. It isn't counted as a state of the face, since it is bound by under 0.7 eV, if at all, and so probably spreads into the vacuum.", "Another cut of this face gives 0.87 J/m², as the mean of its two sides."]}, "run_times": {"this_property": ["The learned potential PET-OMat, first guess at the structure, which DFT may not use (76 atoms): 20 s on 4 vCPUs (AMD EPYC).", "The learned potential PET-OMat, screening and relaxations of candidate slabs, 5 runs: from 14 s (at most 128 atoms) to 28 min (at most 200 atoms, 10 faces) on 16 vCPUs, summing to 47 min.", "r²SCAN relaxation in a fixed cell, 8 runs (cell with vacuum): from 1.9 min (76 atoms, 6 k-points, 13 steps) to 5.0 min (228 atoms, 6 k-points, 7 steps) on 16 vCPUs (Intel Xeon), summing to 25 min.", "r²SCAN single point, 17 runs: from 18 s (76 atoms, 12 k-points) to 4.9 min (228 atoms, 4 k-points, cell with vacuum) on 16 vCPUs (Intel Xeon), summing to 24 min.", "r²SCAN single point with band energies, 6 runs: from 14 s (76 atoms, 12 k-points, bands at 1 k-point) to 14 min (228 atoms, 6 k-points, bands at 14 k-points, cell with vacuum) on 16 vCPUs (Intel Xeon), summing to 34 min.", "HSE06 single point with band energies (76 atoms, 9 k-points, bands at 1 k-point): 59 s on 32 vCPUs (Intel Xeon).", "HSE06 single point, 4 runs (cell with vacuum): from 94 s (76 atoms, 4 k-points) to 5.7 min (152 atoms, 2 k-points) on 16 vCPUs (Intel Xeon), summing to 15 min.", "Together these used 39 vCPU-hours.", "These runs were for 4 cuts of its faces together."]}}